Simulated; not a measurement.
{"formula": "Sc5Zn24", "space_group": "I-43m", "property": "relaxed structure and formation energy", "method": {"name": "r²SCAN", "program": "dft", "known_error": "On alloys and other crystals with few anions or none in our tests, it missed measured formation enthalpies by 0.05 eV per atom and volumes by 1.5% on average. Its competing phases and elements may have used any of our builds. Put on one zero, their energies agreed within 0.13 meV per atom in nine of ten, but about one magnetic run in fifty ended in another state."}, "notes": ["A learned potential took the relaxation's first steps, and DFT finished it. No distortion of lower symmetry was looked for, except any that an order of spins or orbitals brings, so the crystal may be unstable against one.", "The hull is built from a list of measured and predicted phases of these elements, in the same method. Most of those were relaxed by a learned potential and then loosely by DFT, which in a few left the potential's cell as it was.", "In our tests the cohesive energies of 22 transition metals missed by 0.4 eV per atom on average, and a compound carries its elements' errors in proportion.", "The states at the Fermi level are averaged over about 0.1 eV.", "A label such as Sc1 counts that element's sites, in the structure's order.", "The formation energy is relative to hcp Sc (ferromagnetic in r²SCAN, unlike the real metal; the moments lower that metal by about 40 meV per Sc atom) and hcp Zn.", "Our list of phases has no other structure of this formula, so none was compared."], "values": {"formation_energy_eV_per_atom": -0.25, "energy_above_hull_meV_per_atom": 34, "cohesive_energy_eV_per_atom": 2.16, "band_gap_eV": 0.0, "states_at_fermi_level_per_eV_per_atom": 0.3, "unenhanced_sommerfeld_coefficient_mJ_per_K2_per_mol_of_atoms": 0.71, "density_g_per_cm3": 6.64, "volume_Å3_per_atom": 15.47, "magnetic_order": "none", "dimensions_of_bonding": 3, "is_polar": false, "nearest_neighbours_Å": {"Zn–Zn": 2.43, "Sc–Zn": 2.78}, "neighbours": {"Sc1": "12 Zn at 2.98 Å and 4 Sc at 3.20 Å", "Sc2": "15 Zn at 2.78 to 3.05 Å and 1 Sc at 3.20 Å", "Zn1": "8 Zn at 2.43 to 2.98 Å and 4 Sc (1 at 2.98, 1 at 3.00 and 2 at 3.01 Å) [distorted icosahedron]", "Zn2": "11 Zn at 2.49 to 2.98 Å and 2 Sc at 2.78 and 3.05 Å"}, "lowest_mixture_of_other_formulas": [{"formula": "Sc3Zn17", "space_group": "Im-3", "share_of_atoms": 0.776, "formation_energy_eV_per_atom": -0.263, "structure_is_from": "the Materials Project"}, {"formula": "ScZn3", "space_group": "Pnma", "share_of_atoms": 0.224, "formation_energy_eV_per_atom": -0.359, "structure_is_by_analogy": true}], "energy_above_that_mixture_meV_per_atom": 34}, "structure": {"cell": {"a": 9.645}, "sites": [["Sc", "2a", 0, 0, 0], ["Sc", "8c", 0.1917, 0.1917, 0.1917], ["Zn", "24g", 0.0891, 0.0891, 0.7179], ["Zn", "24g", 0.1473, 0.1473, 0.4728]], "relaxed_in": "r²SCAN", "before_relaxation": {"source": "a calculated one from the Alexandria database", "space_group": "I-43m", "cell": {"a": 9.767}, "sites": [["Sc", "2a", 0, 0, 0], ["Sc", "8c", 0.1924, 0.1924, 0.1924], ["Zn", "24g", 0.0889, 0.0889, 0.7189], ["Zn", "24g", 0.1472, 0.1472, 0.4727]]}}, "notes_on_the_results": {"notes": ["No lower state came from starting with parallel spins."]}, "run_times": {"relaxation_and_ground_state": ["The learned potential PET-MAD, first guess at the structure, which DFT may not use (29 atoms): 20 s on 4 vCPUs (AMD EPYC).", "r²SCAN single point, 2 runs (29 atoms): 33 s (5×5×5 k-mesh, light settings) and 45 s (3×3×3 k-mesh, spin-polarised) on 4 vCPUs (Intel Xeon).", "r²SCAN single point, 3 runs (29 atoms): from 19 s (5×5×5 k-mesh, spin-polarised, light settings) to 26 s (6×6×6 k-mesh) on 16 vCPUs (Intel Xeon), summing to 66 s.", "r²SCAN relaxation (29 atoms, 5×5×5 k-mesh, 4 steps): 27 s on 16 vCPUs (Intel Xeon).", "r²SCAN single point with band energies (29 atoms, 5×5×5 k-mesh, bands at 29 k-points): 26 s on 16 vCPUs (Intel Xeon).", "Together these used 38 vCPU-minutes."]}}